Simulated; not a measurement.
{"formula": "Co2Ni4Pt3", "space_group": "C2/m", "property": "magnetic ground state among collinear orders", "method": {"name": "r²SCAN", "program": "dft", "known_error": "On metals of V to Ni other than oxides and halides in our tests, it told rightly whether a magnet has a net moment or is an antiferromagnet in 82 of 96, made strong magnets' net moments 14% too large on average, and gave moments to 13 of 22 that have no magnetic order. Its competing phases and elements may have used any of our builds. Put on one zero, their energies agreed within 0.13 meV per atom in nine of ten, but about one magnetic run in fifty ended in another state."}, "notes": ["The moments are spins alone, and a site's is that within a sphere whose radius is about 0.4 of its atom's shortest bond.", "A label such as Ni1 counts that element's sites, in the structure's order.", "The values with spin–orbit coupling rest on a further run, with no atom moved and the spins started along c. All the others leave it out.", "Moments that are too large can reverse the polarisation's sign, as they do in iron.", "r²SCAN puts the magnetic metals Cr, Fe and Co too low in energy beside many of their compounds, so one that has been made can seem unstable, most of all where that element is among its competing phases.", "In our tests r²SCAN made most magnetic metals' net moments too large, a few by over half. A weak moment can be several times too large, and even a large one may not be real."], "caution": "Some of these results are doubtful; see the notes after them.", "values": {"magnetic_order": "ferromagnetic", "kind_of_order_is_decided_in_this_method": true, "net_moment_μB_per_formula_unit": 8.32, "magnetisation_T": 0.87, "site_moments_μB": {"Co": 2.14, "Ni1": 0.89, "Ni2": 0.85, "Pt1": 0.4, "Pt2": 0.38}, "spin_polarisation_at_fermi_level_percent": -69, "with_spin_orbit": {"sizes_of_spin_moments_μB": {"Co": 2.12, "Ni": 0.85, "Pt": 0.38}, "net_spin_moment_μB_per_formula_unit": 8.18}, "without_it_on_the_same_k_points": {"sizes_of_spin_moments_μB": {"Co": 2.13, "Ni": 0.86, "Pt": 0.38}, "net_spin_moment_μB_per_formula_unit": 8.23}, "list_of_orders": [{"order": "parallel spins", "energy_meV_per_magnetic_atom": 0}, {"order": "spins opposed in none of the Co–Co pairs at 2.49 Å, half of the Ni1–Ni2 pairs at 2.63 Å and none of the Co–Ni2 pairs at 2.72 Å", "energy_meV_per_magnetic_atom": 28}, {"order": "spins opposed in none of the Co–Co pairs at 2.49 Å, all of the Ni1–Ni2 pairs at 2.63 Å and none of the Co–Ni2 pairs at 2.72 Å", "energy_meV_per_magnetic_atom": 58}, {"order": "spins opposed in all of the Co–Co pairs at 2.49 Å, none of the Ni1–Ni2 pairs at 2.63 Å and half of the Co–Ni2 pairs at 2.72 Å", "energy_meV_per_magnetic_atom": 118}]}, "structure": {"cell": {"a": 11.031, "b": 3.596, "c": 5.895, "beta": 107.95}, "sites": [["Co", "4i", 0.3274, 0, 0.9968], ["Ni", "4i", 0.2193, 0, 0.328], ["Ni", "4i", 0.4394, 0, 0.6693], ["Pt", "2a", 0, 0, 0], ["Pt", "4i", 0.1165, 0, 0.6641]], "relaxed_in": "r²SCAN", "starting_structure": "a calculated one from the Alexandria database"}, "ground_state": {"method": "r²SCAN", "program": "dft", "energy_above_hull_meV_per_atom": 10}, "notes_on_the_results": {"notes": ["By their coarse meshes of k-points, the list's energies can be several meV off.", "The polarisation is averaged over about 0.1 eV, and is negative since it favours the minority spin.", "This is the lowest state found from 37 collinear starts. The list's distances and energies, per Co or Ni atom, are from rougher runs with fewer k-points, on the structure relaxed from parallel spins. With the two compared states relaxed and with the full k-points, the best other state of short period (spins opposed in none of the Co–Co pairs at 2.49 Å, all of Ni1–Ni2 at 2.63 Å and none of Co–Ni2 at 2.72 Å) lies 56 meV per Co or Ni atom higher. An order that turns over less often, as with two layers up and two down, or unevenly, as with one spin in four, lies closer to parallel spins, at +27 meV per Co or Ni atom with the full k-points, but isn't counted as the best other state. The list leaves out further states, from +71 up."]}}